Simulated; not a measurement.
{"formula": "LaPt9In2", "space_group": "R-3m", "property": "electric field gradients and quadrupole couplings", "method": {"name": "r²SCAN", "program": "dft", "known_error": "These runs use's own PAW data, which differ from the ground state's."}, "notes": ["The gradients are for atoms at rest. Vzz is the tensor's principal value of largest size. A coupling is the size of eQVzz/h, for the isotope's tabulated quadrupole moment Q (Stone, IAEA, INDC(NDS)-0833, 2021). A site's number counts its element's sites in the structure's order.", "Spin–orbit coupling is left out, which can move the gradients at and beside Pt and In. In our tests it moved some heavy elements' by next to nothing, and Bi's in Bi₂Se₃ by over half."], "caution": "Some of these results are doubtful; see the notes after them.", "structure": {"cell": {"a": 5.421, "c": 25.827}, "sites": [["La", "3a", 0, 0, 0], ["Pt", "3b", 0, 0, 0.5], ["Pt", "6c", 0, 0, 0.3333], ["Pt", "18h", 0.1641, 0.8359, 0.2474], ["In", "6c", 0, 0, 0.142]], "relaxed_in": "r²SCAN", "starting_structure": "a calculated one from the Alexandria database"}, "values": {"sites": {"La": {"Vzz_1e21_V_per_m2": 13.0, "asymmetry": 0.0, "isotope": "139La", "quadrupole_coupling_size_MHz": 64.9, "highest_NQR_line_MHz": 13.9}, "Pt1": {"Vzz_1e21_V_per_m2": -19.2, "asymmetry": 0.0, "Vzz_axis": "along c"}, "Pt2": {"Vzz_1e21_V_per_m2": -19.8, "asymmetry": 0.0, "Vzz_axis": "along c"}, "Pt3": {"Vzz_1e21_V_per_m2": -22.0, "asymmetry": 0.06, "Vzz_axis": "at 39° to its shortest bond (to Pt)"}, "In": {"Vzz_1e21_V_per_m2": -2.18, "asymmetry": 0.0, "isotope": "115In", "quadrupole_coupling_size_MHz": 40.6, "highest_NQR_line_MHz": 6.77}}}, "ground_state": {"method": "r²SCAN", "program": "dft", "energy_above_hull_meV_per_atom": 105, "magnetic_order": "none"}, "notes_on_the_results": {"notes": ["By Löwdin's projections in the DFT code, Pt1's d orbitals hold 8.92 electrons, and dxy + dx²−y² − (dxz + dyz)/2 − dz² is +0.24, with z along the axis of Vzz; Pt2's d orbitals hold 8.99 electrons, and dxy + dx²−y² − (dxz + dyz)/2 − dz² is +0.19, with z along the axis of Vzz; Pt3's d orbitals hold 8.96 electrons, and dxy + dx²−y² − (dxz + dyz)/2 − dz² is +0.16, with z along the axis of Vzz. These counts move charge from anions to cations, so they compare only between sites with like neighbours, and to about 0.03 electron. A positive imbalance makes Vzz more positive, but uneven p orbitals, which aren't counted, often outweigh it.", "The gradient at Pt1, Pt2 and Pt3 is what is left of large parts that cancel.", "At La and In, a coarser mesh of k-points may change the gradient by up to a quarter, or by 0.04 × 10²¹ V/m² where it is small.", "We haven't compared a gradient at Pt1, Pt2 and Pt3 with measurement, so the known error doesn't cover it."]}, "run_times": {"this_property": ["r²SCAN single point with electric field gradients (12 atoms, 864 k-points): 60 s on 4 vCPUs (Intel Xeon).", "r²SCAN single point with electric field gradients on a coarser k-mesh as a check (12 atoms, 500 k-points): 38 s on 4 vCPUs (Intel Xeon).", "r²SCAN single point (12 atoms, 500 k-points): 87 s on 4 vCPUs (Intel Xeon).", "Together these used 12 vCPU-minutes."]}}